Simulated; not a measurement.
{"formula": "PuTcB2", "space_group": "Pnma", "property": "altermagnetism and spin splitting", "method": {"name": "r²SCAN", "program": "dft", "known_error": "Its classing of a given order agreed with a second analysis for all 137 antiferromagnets in our tests, so it is as sure as the calculated order and structure."}, "notes": ["These values belong to the calculated collinear order, which may well not be the real one, and another order would have others.", "The values leave out spin–orbit coupling.", "The remaining notes are on the crystal's structure and ground state.", "A partly filled 5f shell has several states in r²SCAN, and a calculation can end in one that is up to 0.1 eV per atom above the lowest, with another gap and another ranking of the magnetic orders. In our tests, r²SCAN's volumes for metals with moments on plutonium ran from 6% too small to 10% too large.", "The moments on plutonium are the spins alone, without the orbital moment, which opposes the spin and is usually as large or larger. The real moments on plutonium, and their order, may be quite different, and in many such metals they vanish. With five 5f electrons plutonium's real moment is about 1 μB at most, and with six it is zero, so a larger spin here doesn't mean a larger real moment.", "DFT can miss strong correlation in the 5f bands of plutonium, so the real states at the Fermi level may be quite different.", "r²SCAN can give a metal moments that are too large, or that the real one lacks, and can choose the wrong order."], "structure": {"cell": {"a": 5.835, "b": 5.379, "c": 6.447}, "sites": [["Pu", "4c", 0.0033, 0.25, 0.1572], ["Tc", "4c", 0.1916, 0.25, 0.6835], ["B", "8d", 0.1268, 0.5836, 0.4629]], "relaxed_in": "r²SCAN", "starting_structure": "a calculated one from the Materials Project"}, "values": {"is_altermagnet": false, "largest_spin_moment_within_a_sphere_μB": 4.22, "best_other_order_less_best_altermagnet_meV_per_magnetic_atom": -86}, "ground_state": {"method": "r²SCAN", "program": "dft", "energy_above_hull_meV_per_atom": 0, "magnetic_order": "antiferromagnetic"}, "notes_on_the_results": {"notes": ["In the calculated order, spins are opposed in all of the Pu–Pu pairs at 3.15 Å and in all at 3.37 Å. The real crystal's pattern can be another.", "It isn't an altermagnet, since an inversion takes one spin's atoms to the other's, which makes the two spins' bands the same at every k-point. Of the orders that were searched, the best altermagnet lies 86 meV per Pu higher. That compares the best order of each sort on the structure and k-points of the search's rougher runs, and so leaves out what each gains by relaxing.", "The remaining notes are on the crystal's structure and ground state.", "Against the structure on which the magnetic orders were first compared, the lowest one's relaxation shifts atoms by up to 0.06 Å."]}}